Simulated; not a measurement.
{"formula": "C4H10I3NOPb", "space_group": "P2_12_12_1", "property": "relaxed structure and formation energy", "method": {"name": "r²SCAN+rVV10", "program": "our DFT code", "known_error": "On molecular and organic crystals with hydrogen in our tests, none with a Hubbard U, it put 14 formation energies 0.1 eV per atom below their measured enthalpies, and made volumes 5% too small, on average. Its competing phases and elements may have used any of our builds. Put on one zero, their energies agreed within 0.13 meV per atom in nine of ten, but about one magnetic run in fifty ended in another state."}, "notes": ["The values with spin–orbit coupling rest on a further run, with no atom moved. All the others leave it out. In our tests on six compounds, our DFT code and VASP differed by 0.01 eV per atom on average in the coupling's effect on the formation energy.", "The hull is built from a list of measured and predicted phases of these elements, in the same method. Most of those were relaxed by a learned potential and then loosely by DFT, which in a few left the potential's cell as it was.", "Without spin–orbit coupling, which lowers free atoms of Tl, Pb, Bi and Po, the cohesive energy is too high.", "The formation energy leaves out zero-point energy, which matters with so much hydrogen, and in our tests those of compounds rich in N–H bonds lay 0.06 to 0.19 eV per atom below their measured enthalpies.", "An organic compound can lie far above the hull and still keep, since its bonds change only over high barriers.", "The groups are judged by their atoms' distances, and leave out bonds to metals.", "A label such as H1 counts that element's sites, in the structure's order.", "The formation energy is relative to N₂ molecules, H₂ molecules, fcc Pb, graphite, O₂ molecules and solid I₂.", "Our list of phases has no other structure of this formula, so none was compared.", "The gap in r²SCAN+rVV10 is typically 20 to 30% too narrow, by our tests.", "With spin–orbit coupling a gap in r²SCAN+rVV10 is usually too narrow, so it needn't be nearer the real one than the gap without."], "caution": "Some of these results are doubtful; see the notes after them.", "structure": {"cell": {"a": 8.175, "b": 8.691, "c": 16.327}, "sites": [["N", "4a", 0.2353, 0.1957, 0.3762], ["H", "4a", 0.0058, 0.2126, 0.318], ["H", "4a", 0.0195, 0.7936, 0.9152], ["H", "4a", 0.0534, 0.897, 0.8225], ["H", "4a", 0.0744, 0.1438, 0.7081], ["H", "4a", 0.0845, 0.547, 0.8455], ["H", "4a", 0.1169, 0.3569, 0.1961], ["H", "4a", 0.158, 0.1063, 0.2638], ["H", "4a", 0.1526, 0.4565, 0.2895], ["H", "4a", 0.2063, 0.2814, 0.4174], ["H", "4a", 0.2112, 0.0921, 0.4044], ["Pb", "4a", 0.0551, 0.7418, 0.521], ["C", "4a", 0.0544, 0.6489, 0.8086], ["C", "4a", 0.0856, 0.794, 0.8573], ["C", "4a", 0.1342, 0.2095, 0.3], ["C", "4a", 0.1832, 0.353, 0.2539], ["O", "4a", 0.147, 0.6474, 0.7349], ["I", "4a", 0.1686, 0.0038, 0.0776], ["I", "4a", 0.172, 0.5287, 0.0403], ["I", "4a", 0.2364, 0.7847, 0.3515]], "relaxed_in": "r²SCAN+rVV10", "before_relaxation": {"source": "a measured one from the Crystallography Open Database", "space_group": "P2_12_12_1", "cell": {"a": 8.177, "b": 8.704, "c": 16.523}, "sites": [["N", "4a", 0.2368, 0.1987, 0.3758], ["H", "4a", 0.02, 0.2153, 0.3141], ["H", "4a", 0.0226, 0.7919, 0.9073], ["H", "4a", 0.0518, 0.8812, 0.8251], ["H", "4a", 0.0651, 0.1442, 0.7035], ["H", "4a", 0.0802, 0.5607, 0.8429], ["H", "4a", 0.1247, 0.3598, 0.2051], ["H", "4a", 0.158, 0.1241, 0.2664], ["H", "4a", 0.1638, 0.4438, 0.2889], ["H", "4a", 0.211, 0.275, 0.4093], ["H", "4a", 0.218, 0.107, 0.3975], ["Pb", "4a", 0.0575, 0.7415, 0.5165], ["C", "4a", 0.0506, 0.6484, 0.8098], ["C", "4a", 0.0836, 0.7929, 0.8569], ["C", "4a", 0.1361, 0.2124, 0.3009], ["C", "4a", 0.1867, 0.3545, 0.2553], ["O", "4a", 0.144, 0.6471, 0.7364], ["I", "4a", 0.1663, 0.0041, 0.0756], ["I", "4a", 0.1709, 0.5266, 0.04], ["I", "4a", 0.2352, 0.7861, 0.3536]]}}, "values": {"formation_energy_eV_per_atom": -0.365, "energy_above_hull_meV_per_atom": 119, "cohesive_energy_eV_per_atom": 3.83, "band_gap_eV": 3.41, "gap_is_direct": false, "least_direct_gap_eV": 3.67, "density_g_per_cm3": 3.87, "volume_Å3_per_atom": 14.5, "magnetic_order": "none", "formation_energy_with_spin_orbit_eV_per_atom": -0.351, "band_gap_with_spin_orbit_eV": 2.66, "least_direct_gap_with_spin_orbit_eV": 2.78, "covalent_groups_of_non_metals_per_formula_unit": {"C4H10NO": 1}, "dimensions_of_bonding": 1, "is_polar": false, "nearest_neighbours_Å": {"N–H": 1.03, "H–C": 1.09, "C–O": 1.42, "H–I": 2.78, "Pb–I": 3.16}, "neighbours": {"N": "2 H at 1.03 Å (107° apart) and 2 C at 1.50 Å (C–N–C 111°)", "H1, H2, H3, H4, H5, H6, H7 and H8": "1 C at 1.09 to 1.10 Å", "H9 and H10": "1 N at 1.03 Å, facing 1 I at 2.78 to 2.81 Å (N–H···I 133 to 145°)", "Pb": "6 I at 3.16 to 3.34 Å [PbI₆ octahedron, angles 78 to 115°]", "C1 and C4": "2 H at 1.09 to 1.10 Å (109° apart), 1 O at 1.42 Å and 1 C at 1.51 Å (O–C–C 111°)", "C2 and C3": "2 H at 1.09 Å (110° apart), 1 N at 1.50 Å and 1 C at 1.51 Å (N–C–C 109 to 110°)", "O": "2 C at 1.42 Å (110° apart)", "I1": "3 H (1 at 3.11, 1 at 3.17 and 1 at 3.26 Å) (bonded to other atoms) and 2 Pb at 3.20 and 3.29 Å (Pb–I–Pb 79°)", "I2": "1 H at 2.78 Å (bonded to another atom) and 2 Pb at 3.26 and 3.27 Å (Pb–I–Pb 79°)", "I3": "2 H at 2.81 and 2.87 Å (bonded to other atoms) and 2 Pb at 3.16 and 3.34 Å (Pb–I–Pb 79°)"}, "shortest_distances_of_other_pairs_Å": {"Pb–O": 3.67}, "lowest_mixture_of_other_formulas": [{"formula": "NH4I", "space_group": "P4/nmm", "share_of_atoms": 0.3, "formation_energy_eV_per_atom": -0.499, "structure_is_from": "the Materials Project"}, {"formula": "CH4", "space_group": "I-43m", "share_of_atoms": 0.25, "formation_energy_eV_per_atom": -0.258, "structure_is_from": "the Materials Project"}, {"formula": "H2O", "space_group": "R-3", "share_of_atoms": 0.15, "formation_energy_eV_per_atom": -1.067, "structure_is_from": "the Materials Project"}, {"formula": "PbI2", "space_group": "P6_3mc", "share_of_atoms": 0.15, "formation_energy_eV_per_atom": -0.732, "structure_is_from": "the Materials Project"}, {"formula": "C", "share_of_atoms": 0.15}], "energy_above_that_mixture_meV_per_atom": 119}, "measured": ["Measured at 100 K: a = 8.177 Å, b = 8.704 Å and c = 16.523 Å (Li et al., Chemistry of Materials, 2022; COD 4004062). The relaxed volume is 1.4% smaller. In the measured cell, the relaxed fractional coordinates put every atom but H within 0.08 Å of its measured place, and every H within 0.19 Å. A measured place of H is often rough, above all where it was found with X-rays, which hardly see H and put it too near the atom that it is bonded to.", "Measured: volume 14.70 Å³/atom (100 K, diffraction)."], "notes_on_the_results": {"notes": ["DFT reaches this structure both by itself and after a learned potential has taken the relaxation's first steps. No distortion of lower symmetry was looked for, except any that an order of spins or orbitals brings, so the crystal may be unstable against one.", "Through its 6 I, Pb shares faces with 2 Pb. That count leaves out N, C and O.", "The strongest bonds, judged by their lengths, form chains and separate C₄H₁₀ON groups, and the shortest contact between those is H–I at 2.78 Å. Between atoms other than H it is N–I at 3.59 Å.", "The relaxed crystal is itself among the listed phases, and the Materials Project or the COD lists a sample in its space group.", "No moments survive from a start with parallel spins.", "The band gap is indirect, from a point near k = (0.2, 0.5, 0.44) to a point near k = (0.33, 0, 0). The least direct gap lies at a point near k = (0.33, 0, 0). Here k is in the reciprocal axes of the conventional cell.", "Its band edges weren't searched for again with spin–orbit coupling, so its gap with that may be too wide."]}, "run_times": {"relaxation_and_ground_state": ["The learned potential PET-MAD, first guess at the structure, which DFT may not use (80 atoms): 29 s on 4 vCPUs (Intel Xeon).", "Our DFT code, r²SCAN+rVV10 single point, 3 runs (80 atoms, 8 k-points): from 14 s to 38 s (spin-polarised) on 16 vCPUs (Intel Xeon), summing to 77 s.", "Our DFT code, r²SCAN+rVV10 relaxation, 3 runs (80 atoms): from 37 s (48 k-points, 2 steps) to 70 s (8 k-points, 10 steps) on 16 vCPUs, summing to 2.9 min.", "Our DFT code, r²SCAN+rVV10 single point with band energies, 3 runs (80 atoms, 8 k-points): from 25 s (bands at 28 k-points) to 42 s (bands at 20 k-points) on 16 vCPUs, summing to 94 s.", "Our DFT code, r²SCAN+rVV10+SOC single point with band energies (80 atoms, 8 k-points, bands at 13 k-points): 2.5 min on 16 vCPUs (Intel Xeon).", "Together these used 2.2 vCPU-hours."]}}